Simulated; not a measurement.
{"material": "amorphous SiO₂/largely crystalline HfO₂ with an oxide layer of 50% Be and 50% P, at 3.6×10¹⁴ cations/cm²", "family": "thinner and thicker dipole layers between amorphous silica and largely crystalline hafnia", "design": {"dopant": "P", "codopant": "Be", "share": 50, "cations": 4}, "added_cations_1e14_per_cm2": {"Be": 1.81, "P": 1.81}, "method": "Learned potentials made this structure. NEP89 quenched the two films, and PET-MAD relaxed them, and then, with every mass set to 25 u, melted the middle of the stack at 5000 K, held it at 3200 K for 4.5 ps, cooled it to 1400 K in 9 ps and then to 100 K, and relaxed it. r²SCAN at 500 eV (PAW, Γ point, dipole correction) then relaxed it for up to 12 steps, towards 0.12 eV/Å. Atoms tagged 0 stayed where the potentials put them, and those tagged 2 moved as one body. The undoped stacks' and crystalline oxides' values were calculated beforehand in the DFT code, with the same PAW files. A threshold shift is the vacuum step of a blank, which is the same stack with a layer of HfO₂, less this stack's. In trials with P alone, at eight cations a cell, no chain of bonds joined the silica to the hafnia in 3 of 16 cells. The shift of such a cell is that of two separate faces with the oxide between them, and not of a bonded gate stack. The blank's layer has as many cations as this one. What HSE06 adds to the blank is taken from a blank with eight. No cell was tested for whether bonds still join the silica to the hafnia.", "check_against_measurements": "At this dose the method failed its check. With La, Al and Y, mean shifts from the blank were 0.165 V off, where predicting no shift gives 0.166, though the three came out in the measured order. From the stack with no layer, which wasn't the check's zero, they were 0.05 V off. The measured values were interpolated or scaled from other doses, and the other elements and quantities are unchecked at this one. No measured shift was compared for Be. No measured shift was compared for P.", "limits": "There is no silicon channel, gate metal or fixed charge, and the layer was put at the interface by hand. The potentials have no explicit long-range electrostatics. PET-MAD's energies favour large dipoles more than r²SCAN's do, so it probably exaggerates differences between layers. The slab's free faces can set its gap. The melt's height is fixed by an assumed volume for each oxide, which the added thickness mostly repeats.", "note": "This is one small glass. Its step scatters from glass to glass by 0.6 to 1.2 V, depending on the layer, so only the mean of many is a prediction. A state's shares are as the DFT code divides it among the atoms, and another division would give other shares.", "zero_of_the_shifts": "The blank only adds HfO₂ to HfO₂, which should shift nothing, yet its vacuum step lies 0.21 ± 0.05 V from that of the stack with no layer, for an unknown cause. So the zero of these shifts is unsure by about that much, and those from the blank were mostly more negative than the measured ones. This layer's mean shift is negative from the blank and positive from the stack with no layer, so the calculation doesn't show which way it moves a threshold.", "threshold_shift_of_all_cells_V": {"mean": -0.17, "standard_error": 0.089, "cells": 127, "mean_from_the_stack_with_no_layer": 0.041}, "r2SCAN": {"vacuum_step_hafnia_less_silica_eV": -3.751, "slab_gap_eV": 1.341, "highest_filled_state_shares": {"Si": 0.04, "O": 0.96, "Hf": 0.0, "P": 0.0, "Be": 0.0}, "lowest_empty_state_shares": {"Si": 0.0, "O": 0.38, "Hf": 0.62, "P": 0.0, "Be": 0.0}, "threshold_shift_V": 2.413, "largest_force_left_eV_per_angstrom": 0.049, "dopants": {"Be": {"effective_coordination_number": 2.86, "oxygen_bond_angstrom": 1.551, "share_of_its_oxygens_on_Si": 0.0, "share_of_its_oxygens_on_Hf": 0.83}, "P": {"effective_coordination_number": 3.88, "oxygen_bond_angstrom": 1.537, "share_of_its_oxygens_on_Si": 0.0, "share_of_its_oxygens_on_Hf": 0.75}}, "Si_O_Si_bridges": 44, "oxygens_on_one_Si": 8, "O_O_bonds": 0}, "structure_from_the_learned_potentials": {"cell_angstrom": [10.5, 10.5, 28.0], "elements": "Si O O O O Si Si O O O Si O Si O O Si Si O Si Si O O O O O O O Si O O Si O O O O O O O Si O Si Si O O Si O Si O O O O Si O O O O Si O O O Si O O Si O O Si O O Si Si Si O O O O Hf O O Hf Hf O O O O O Hf O O O O O Hf O O O Hf O O O O O O Hf O O Hf Hf Hf O O O O O Hf O O Hf Hf Hf O O Hf O O Hf O O O O Hf Hf O O Hf O Hf O Hf Hf O Hf Hf O P Be O O P O O O O Be O", "tags": "11111010010010001101010101001101001111001001101010010010000111100101101111211121121112111212112221221111212212122111111222222121212211222212222211111111111", "positions_angstrom": [[6.983, 4.479, 11.767], [7.798, 7.94, 11.543], [1.438, 8.572, 11.951], [7.658, 0.981, 12.01], [8.74, 0.589, 17.045], [1.683, 9.349, 5.969], [10.137, 5.807, 9.549], [3.358, 4.165, 8.565], [4.925, 0.256, 5.726], [7.811, 3.571, 10.788], [9.61, 0.079, 6.153], [5.833, 0.377, 8.193], [3.592, 1.567, 11.501], [0.012, 7.313, 8.845], [5.95, 8.423, 5.397], [5.747, 9.278, 8.463], [8.896, 3.007, 9.688], [3.608, 2.713, 12.67], [7.364, 8.308, 6.241], [6.197, 0.591, 12.601], [2.105, 6.207, 7.812], [3.682, 4.968, 14.96], [8.967, 1.576, 5.975], [6.422, 3.834, 13.171], [4.511, 8.769, 7.518], [5.781, 8.967, 10.054], [7.072, 8.589, 7.824], [4.584, 9.181, 5.924], [1.442, 4.45, 13.642], [2.38, 0.547, 11.934], [1.116, 0.447, 8.274], [5.082, 0.932, 11.467], [8.209, 4.13, 6.665], [3.106, 8.949, 5.246], [9.711, 6.174, 11.048], [2.078, 6.986, 14.062], [9.685, 1.852, 10.496], [6.166, 9.495, 12.74], [8.014, 2.541, 6.897], [8.266, 6.064, 8.566], [8.857, 6.895, 12.13], [0.682, 6.831, 7.44], [0.907, 7.991, 6.362], [10.214, 10.388, 11.983], [6.255, 8.456, 11.516], [1.533, 2.036, 8.259], [9.256, 1.198, 11.903], [8.243, 2.182, 8.469], [1.306, 5.366, 9.986], [2.145, 10.183, 7.281], [6.48, 2.259, 6.489], [1.194, 10.087, 11.346], [10.131, 0.107, 7.711], [10.202, 5.732, 6.784], [7.625, 9.165, 16.349], [7.892, 6.78, 6.072], [8.597, 5.654, 7.016], [3.987, 2.076, 7.299], [8.492, 9.428, 5.834], [7.937, 5.578, 12.646], [2.671, 5.463, 13.76], [3.79, 6.375, 9.914], [9.386, 4.315, 14.988], [5.31, 1.259, 6.93], [0.48, 10.253, 5.275], [3.392, 2.051, 9.994], [3.064, 2.584, 8.497], [1.24, 10.255, 9.751], [5.19, 7.346, 11.976], [2.675, 5.5, 9.132], [4.514, 6.071, 11.3], [0.911, 8.049, 13.398], [4.678, 8.361, 15.763], [3.503, 5.474, 12.395], [1.903, 9.279, 20.94], [7.434, 7.73, 18.32], [6.24, 7.447, 16.468], [9.836, 4.198, 9.23], [8.902, 9.279, 20.939], [0.227, 3.138, 14.359], [1.693, 6.575, 18.622], [3.654, 8.953, 22.753], [3.728, 0.404, 19.106], [6.205, 0.69, 16.691], [10.249, 0.05, 19.064], [1.899, 1.307, 20.739], [3.589, 4.531, 17.092], [1.588, 5.001, 17.103], [6.894, 6.756, 14.814], [5.402, 4.028, 20.939], [1.122, 9.139, 14.566], [8.903, 4.031, 20.942], [5.562, 1.207, 18.588], [5.218, 5.745, 17.156], [3.652, 1.26, 22.693], [0.152, 6.512, 22.704], [3.654, 10.392, 21.222], [2.091, 1.999, 17.884], [7.153, 6.511, 22.698], [1.904, 4.031, 20.938], [5.566, 1.274, 13.935], [7.229, 10.463, 19.121], [9.727, 2.24, 13.036], [9.086, 1.75, 18.717], [0.155, 3.701, 22.752], [7.241, 5.134, 19.222], [5.402, 7.807, 22.329], [0.152, 10.394, 21.224], [7.569, 4.926, 14.707], [7.151, 3.701, 22.754], [10.073, 3.121, 17.88], [0.152, 8.955, 22.752], [8.9, 1.307, 20.742], [2.322, 7.89, 17.344], [4.81, 3.009, 14.202], [7.901, 0.64, 14.694], [10.134, 7.765, 18.285], [8.774, 9.284, 18.252], [8.756, 6.249, 18.558], [8.902, 7.807, 22.33], [8.904, 6.558, 20.745], [3.654, 6.511, 22.701], [5.402, 2.556, 22.328], [5.4, 1.306, 20.743], [0.152, 1.261, 22.695], [2.757, 8.761, 15.706], [7.151, 8.952, 22.753], [7.981, 5.462, 16.833], [5.4, 6.554, 20.745], [2.885, 0.192, 16.283], [8.903, 2.556, 22.328], [1.902, 7.808, 22.333], [4.778, 3.107, 18.037], [0.104, 5.292, 19.074], [0.153, 5.146, 21.23], [5.404, 9.278, 20.937], [3.654, 5.145, 21.228], [7.153, 1.26, 22.7], [6.545, 4.166, 17.656], [7.153, 5.143, 21.227], [1.901, 6.558, 20.748], [1.903, 2.556, 22.325], [7.154, 10.394, 21.226], [3.652, 3.702, 22.753], [7.538, 0.215, 16.039], [2.452, 1.248, 19.188], [3.386, 2.613, 15.863], [1.048, 1.778, 15.629], [2.333, 1.6, 16.416], [3.28, 5.394, 18.948], [9.896, 7.421, 13.287], [7.225, 2.496, 18.568], [6.269, 3.682, 15.67], [0.495, 4.26, 17.916], [5.729, 5.051, 10.978]]}, "structure_after_r2SCAN": {"cell_angstrom": [10.5, 10.5, 28.0], "elements": "Si O O O O Si Si O O O Si O Si O O Si Si O Si Si O O O O O O O Si O O Si O O O O O O O Si O Si Si O O Si O Si O O O O Si O O O O Si O O O Si O O Si O O Si O O Si Si Si O O O O Hf O O Hf Hf O O O O O Hf O O O O O Hf O O O Hf O O O O O O Hf O O Hf Hf Hf O O O O O Hf O O Hf Hf Hf O O Hf O O Hf O O O O Hf Hf O O Hf O Hf O Hf Hf O Hf Hf O P Be O O P O O O O Be O", "tags": "11111010010010001101010101001101001111001001101010010010000111100101101111211121121112111212112221221111212212122111111222222121212211222212222211111111111", "positions_angstrom": [[6.958, 4.444, 11.803], [7.784, 7.969, 11.595], [1.444, 8.549, 11.96], [7.71, 0.919, 12.105], [8.536, 0.496, 17.155], [1.683, 9.349, 5.969], [10.06, 5.806, 9.503], [3.358, 4.165, 8.565], [4.925, 0.256, 5.726], [7.811, 3.53, 10.852], [9.61, 0.079, 6.153], [5.833, 0.377, 8.193], [3.628, 1.563, 11.486], [0.012, 7.313, 8.845], [5.95, 8.423, 5.397], [5.747, 9.278, 8.463], [8.881, 2.992, 9.699], [3.566, 2.691, 12.682], [7.364, 8.308, 6.241], [6.21, 0.596, 12.621], [2.105, 6.207, 7.812], [3.534, 4.941, 15.078], [8.967, 1.576, 5.975], [6.371, 3.812, 13.216], [4.511, 8.769, 7.518], [5.768, 8.974, 10.061], [7.072, 8.589, 7.824], [4.584, 9.181, 5.924], [1.367, 4.512, 13.652], [2.496, 0.459, 11.926], [1.116, 0.447, 8.274], [5.166, 1.048, 11.462], [8.209, 4.13, 6.665], [3.106, 8.949, 5.246], [9.627, 6.133, 11.023], [2.049, 7.018, 14.114], [9.669, 1.828, 10.504], [6.077, 9.506, 12.73], [8.014, 2.541, 6.897], [8.266, 6.064, 8.566], [8.82, 6.871, 12.118], [0.682, 6.831, 7.44], [0.907, 7.991, 6.362], [10.3, 10.424, 12.033], [6.233, 8.459, 11.515], [1.533, 2.036, 8.259], [9.291, 1.19, 11.922], [8.243, 2.182, 8.469], [1.286, 5.373, 9.972], [2.145, 10.183, 7.281], [6.48, 2.259, 6.489], [1.249, 10.072, 11.344], [10.131, 0.107, 7.711], [10.202, 5.732, 6.784], [7.422, 9.066, 16.48], [7.892, 6.78, 6.072], [8.597, 5.654, 7.016], [3.987, 2.076, 7.299], [8.492, 9.428, 5.834], [7.878, 5.578, 12.694], [2.628, 5.482, 13.818], [3.764, 6.357, 9.976], [9.284, 4.315, 15.068], [5.31, 1.259, 6.93], [0.48, 10.253, 5.275], [3.396, 2.049, 9.994], [3.064, 2.584, 8.497], [1.247, 10.261, 9.758], [5.216, 7.314, 11.989], [2.675, 5.5, 9.132], [4.508, 6.043, 11.34], [0.863, 8.054, 13.389], [4.495, 8.325, 15.932], [3.556, 5.471, 12.518], [1.646, 9.216, 21.026], [7.215, 7.653, 18.456], [6.039, 7.362, 16.578], [9.821, 4.172, 9.252], [8.644, 9.216, 21.024], [0.154, 3.205, 14.38], [1.45, 6.508, 18.684], [3.396, 8.89, 22.838], [3.476, 0.346, 19.195], [6.018, 0.607, 16.761], [10.023, -0.013, 19.18], [1.641, 1.244, 20.824], [3.378, 4.46, 17.177], [1.36, 4.923, 17.194], [6.655, 6.679, 14.915], [5.145, 3.965, 21.024], [1.008, 9.142, 14.568], [8.646, 3.968, 21.028], [5.328, 1.135, 18.643], [5.02, 5.651, 17.27], [3.394, 1.198, 22.779], [-0.106, 6.45, 22.789], [3.396, 10.329, 21.308], [1.923, 2.001, 17.943], [6.895, 6.448, 22.784], [1.646, 3.968, 21.023], [5.535, 1.266, 13.956], [6.978, 10.389, 19.217], [9.717, 2.262, 13.057], [8.84, 1.674, 18.802], [-0.102, 3.638, 22.838], [7.023, 5.036, 19.303], [5.144, 7.744, 22.414], [-0.106, 10.331, 21.309], [7.459, 4.908, 14.747], [6.894, 3.639, 22.84], [9.83, 3.047, 17.991], [-0.106, 8.892, 22.838], [8.642, 1.245, 20.828], [2.063, 7.789, 17.366], [4.734, 2.964, 14.223], [7.767, 0.489, 14.787], [9.915, 7.692, 18.416], [8.548, 9.201, 18.371], [8.525, 6.164, 18.644], [8.644, 7.745, 22.415], [8.646, 6.496, 20.83], [3.396, 6.448, 22.786], [5.144, 2.493, 22.414], [5.142, 1.244, 20.828], [-0.106, 1.198, 22.781], [2.573, 8.702, 15.766], [6.893, 8.89, 22.839], [7.801, 5.419, 16.914], [5.142, 6.492, 20.831], [2.643, 0.139, 16.386], [8.645, 2.493, 22.414], [1.644, 7.746, 22.418], [4.586, 3.032, 18.089], [-0.127, 5.21, 19.164], [-0.105, 5.083, 21.315], [5.146, 9.215, 21.022], [3.396, 5.082, 21.313], [6.896, 1.197, 22.785], [6.355, 4.09, 17.693], [6.895, 5.08, 21.312], [1.644, 6.496, 20.833], [1.645, 2.493, 22.41], [6.896, 10.331, 21.311], [3.395, 3.639, 22.838], [7.354, 0.109, 16.127], [2.207, 1.198, 19.249], [3.255, 2.537, 15.905], [0.89, 1.819, 15.678], [2.163, 1.577, 16.467], [3.043, 5.329, 19.043], [9.875, 7.379, 13.276], [6.984, 2.414, 18.654], [6.174, 3.639, 15.713], [0.263, 4.184, 17.999], [5.695, 4.992, 11.013]]}, "run_times": ["melt and quench of 2 cells with the learned potential PET-MAD, 64 runs (155 atoms): 3,953 to 5,178 s each on 4 vCPUs (AMD EPYC).", "r²SCAN relaxation, 128 runs (155 atoms): 99 to 904 s each on 16 vCPUs (AMD EPYC, Intel Xeon).", "HSE06 single point, 3 runs (155 atoms): 358 to 512 s each on 16 vCPUs (AMD EPYC)."]}